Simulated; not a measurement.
{"formula": "Sr2ZrTiO6", "space_group": "P4mm", "property": "electric field gradients and quadrupole couplings", "method": {"name": "r²SCAN", "program": "dft", "known_error": "In our tests on 74 crystals, 83 quadrupole couplings of various elements lay typically 10% from the measured ones, and within 25% four times in five, though small ones can be far off."}, "notes": ["The gradients are for atoms at rest. Vzz is the tensor's principal value of largest size. A coupling is the size of eQVzz/h, for the isotope's tabulated quadrupole moment Q (Stone, IAEA, INDC(NDS)-0833, 2021). A site's number counts its element's sites in the structure's order.", "The remaining notes are on the crystal's structure and ground state.", "The gap in r²SCAN is typically 20 to 30% too narrow, by our tests."], "caution": "Some of these results are doubtful; see the notes after them.", "structure": {"cell": {"a": 4.024, "c": 8.149}, "sites": [["Sr", "1a", 0, 0, 0], ["Sr", "1a", 0, 0, 0.467], ["Zr", "1b", 0.5, 0.5, 0.7224], ["Ti", "1b", 0.5, 0.5, 0.2239], ["O", "1b", 0.5, 0.5, 0.4469], ["O", "1b", 0.5, 0.5, 0.9712], ["O", "2c", 0.5, 0, 0.2099], ["O", "2c", 0.5, 0, 0.6912]], "relaxed_in": "r²SCAN", "starting_structure": "a calculated one from the Materials Project"}, "values": {"sites": {"Sr1": {"Vzz_1e21_V_per_m2": 2.29, "asymmetry": 0.0, "isotope": "87Sr", "quadrupole_coupling_size_MHz": 16.9, "highest_NQR_line_MHz": 2.82}, "Sr2": {"Vzz_1e21_V_per_m2": -0.116, "asymmetry": 0.0, "isotope": "87Sr", "quadrupole_coupling_size_MHz": 0.854, "highest_NQR_line_MHz": 0.142}, "Zr": {"Vzz_1e21_V_per_m2": 9.6, "asymmetry": 0.0, "isotope": "91Zr", "quadrupole_coupling_size_MHz": 40.8, "highest_NQR_line_MHz": 12.3}, "Ti": {"Vzz_1e21_V_per_m2": -4.97, "asymmetry": 0.0, "Vzz_axis": "along c (towards a neighbouring O)", "isotope": "49Ti", "quadrupole_coupling_size_MHz": 29.7, "highest_NQR_line_MHz": 6.36}, "O1": {"Vzz_1e21_V_per_m2": -0.35, "asymmetry": 0.0, "isotope": "17O", "quadrupole_coupling_size_MHz": 0.218, "highest_NQR_line_MHz": 0.065}, "O2": {"Vzz_1e21_V_per_m2": -0.77, "asymmetry": 0.0, "isotope": "17O", "quadrupole_coupling_size_MHz": 0.478, "highest_NQR_line_MHz": 0.143}, "O3": {"Vzz_1e21_V_per_m2": 2.67, "asymmetry": 0.88, "isotope": "17O", "quadrupole_coupling_size_MHz": 1.66, "highest_NQR_line_MHz": 0.447}, "O4": {"Vzz_1e21_V_per_m2": -2.12, "asymmetry": 0.72, "isotope": "17O", "quadrupole_coupling_size_MHz": 1.31, "highest_NQR_line_MHz": 0.363}}}, "ground_state": {"method": "r²SCAN", "program": "dft", "energy_above_hull_meV_per_atom": 47, "magnetic_order": "none"}, "notes_on_the_results": {"notes": ["Where the asymmetry is near 1, Vzz's sign and axis say little.", "The remaining notes are on the crystal's structure and ground state.", "Another structure of this formula, one from the Materials Project in space group I4/m, lies 33 meV per atom below the crystal."]}, "run_times": {"this_property": ["r²SCAN single point with electric field gradients (10 atoms, 294 k-points): 14 s on 4 vCPUs (AMD EPYC)."]}}